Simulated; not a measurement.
{"formula": "Ga4SnS7", "space_group": "Pc", "property": "Seebeck coefficient against doping and temperature", "of": {"carriers": "electrons"}, "method": {"name": "Boltzmann equation at a constant relaxation time, on r²SCAN's bands with spin–orbit coupling", "program": "The DFT code and BoltzTraP2 26.3.1", "known_error": "In our only tests with gaps over 1 eV in r²SCAN, on three oxides and TiCoSb, whose gaps reach 2.2 eV, it fell short of all 14 measured coefficients, typically by a third. Our checks add no k-points between the lines that a note describes, so a value can occasionally be off by several times what they show, above all where many bands cross near an edge, as in a supercell."}, "notes": ["Each mass is that of one parabolic band with as many electrons and the same conductivity or Seebeck coefficient.", "The values without an axis are for grains of all orientations side by side. In so low a symmetry the axes are the conductivity's principal ones, which are found anew at each doping and temperature.", "While one sign of carrier conducts, the coefficient depends on how the relaxation time changes with energy, and not on its length. The second set of values has scattering in proportion to the density of states, which in doped crystals missed measurements by more, nearly always falling short, and sometimes had the wrong sign.", "Doping only moves the Fermi level in the static crystal's bands, which is crude at 10²¹ per cm³. Phonon drag and polarons are left out, and whether the crystal can be so doped or so heated isn't calculated.", "The remaining notes are on the crystal's structure and ground state.", "The gap in r²SCAN is typically 20 to 30% too narrow, by our tests."], "values": {"net_doping_per_cm3": [1e+18, 1e+19, 1e+20, 1e+21], "seebeck_coefficient_microvolt_per_K": {"300 K": [-424, -232, -87, -38], "600 K": [-538, -342, -173, -71], "900 K": [-620, -423, -240, -100]}, "seebeck_coefficient_with_scattering_by_density_of_states_microvolt_per_K": {"300 K": [-370, -180, -31, 5], "600 K": [-457, -261, -81, 18], "900 K": [-521, -324, -135, 4]}, "seebeck_coefficient_by_axis_microvolt_per_K": {"best conducting": {"300 K": [-428, -236, -96, -42], "600 K": [-551, -356, -188, -74], "900 K": [-634, -437, -252, -102]}, "second": {"300 K": [-418, -226, -72, null], "600 K": [-513, -317, -140, -53], "900 K": [-586, -389, -204, -83]}, "third": {"300 K": [-417, -224, null, null], "600 K": [null, null, null, null], "900 K": [null, null, null, null]}}, "conductivity_over_relaxation_time_1e18_per_ohm_m_s": {"300 K": [0.066, 0.65, 5.7, 30], "600 K": [0.054, 0.54, 4.7, 26], "900 K": [0.04, 0.4, 3.6, 22]}, "conductivity_over_relaxation_time_by_axis_1e18_per_ohm_m_s": {"best conducting": {"300 K": [0.11, 1.1, 10, 68], "600 K": [0.098, 0.98, 9.0, 59], "900 K": [0.078, 0.77, 7.2, 49]}, "second": {"300 K": [0.076, 0.74, 6.0, null], "600 K": [0.056, 0.55, 4.4, 15], "900 K": [0.036, 0.35, 3.0, 14]}, "third": {"300 K": [0.011, 0.11, 0.83, null], "600 K": [null, null, null, null], "900 K": [null, null, null, null]}}, "fermi_level_above_the_conduction_band_bottom_eV": {"300 K": [-0.06, 0.0, 0.12, 0.31], "600 K": [-0.19, -0.07, 0.08, 0.29], "900 K": [-0.36, -0.18, 0.01, 0.26]}, "conductivity_mass_in_electron_masses": {"300 K": [0.43, 0.43, 0.5, 0.94], "600 K": [0.52, 0.53, 0.6, 1.1], "900 K": [0.7, 0.71, 0.78, 1.3]}, "seebeck_mass_in_electron_masses": {"300 K": [0.58, 0.59, 0.66, 1.3], "600 K": [0.7, 0.71, 0.82, 1.2], "900 K": [0.89, 0.9, 0.96, 1.2]}, "highest_power_factor_over_relaxation_time_1e10_W_per_m_K2_s": {"300 K": 6.3, "600 K": 17, "900 K": 26}, "doping_at_that_power_factor_per_cm3": {"300 K": 5e+20, "600 K": 4e+20, "900 K": 4e+20}, "seebeck_coefficient_at_that_power_factor_microvolt_per_K": {"300 K": -57, "600 K": -109, "900 K": -149}, "with_a_coefficient_of_at_least_100_microvolt_per_K": {"highest_power_factor_over_relaxation_time_1e10_W_per_m_K2_s": {"300 K": 4.4}, "doping_at_that_power_factor_per_cm3": {"300 K": 5e+19}, "seebeck_coefficient_at_that_power_factor_microvolt_per_K": {"300 K": -124}}, "gap_of_these_bands_eV": 2.69}, "structure": {"cell": {"a": 7.31, "b": 6.42, "c": 12.515, "beta": 106.36}, "sites": [["Ga", "2a", 0, 0.0605, 0], ["Ga", "2a", 0.2491, 0.4251, 0.508], ["Ga", "2a", 0.3703, 0.2469, 0.2424], ["Ga", "2a", 0.5044, 0.0726, 0.0022], ["Sn", "2a", 0.8489, 0.3677, 0.1984], ["S", "2a", 0.0916, 0.0642, 0.1915], ["S", "2a", 0.2163, 0.2435, 0.9294], ["S", "2a", 0.3629, 0.4198, 0.6924], ["S", "2a", 0.4771, 0.2628, 0.4367], ["S", "2a", 0.6029, 0.0608, 0.1935], ["S", "2a", 0.7325, 0.2586, 0.9565], ["S", "2a", 0.9626, 0.2702, 0.4358]], "relaxed_in": "r²SCAN", "starting_structure": "a measured one from the Crystallography Open Database"}, "ground_state": {"method": "r²SCAN", "program": "dft", "energy_above_hull_meV_per_atom": 0, "magnetic_order": "none"}, "notes_on_the_results": {"notes": ["The bands have a gap of 2.69 eV, against a gap of 2.70 eV without spin–orbit coupling.", "The sums count the calculated bands' states within 1.2 eV of the band edges, with BoltzTraP2's limit on the Fermi function's argument (fd._FD_XMAX) set to 60. For the second set, our script finds the mean squared velocity at each energy in bins of 0.005 meV, on up to eight randomly shifted k-meshes.", "BoltzTraP2 interpolated the bands from 1,327 k-points that symmetry leaves distinct, and misses further points near the edges by about 1 meV. The crystal's lattice planes lie up to 12.0 Å apart, so each k-point near a band edge was put on a line of 16 across the zone, at right angles to those planes. As a check, the sums were repeated with lines of half as many, and with a Fourier series that is smoother from one line to the next, each time with other random shifts. That changes the given tables of Seebeck coefficients and conductivities by 5% or less, with a coefficient's size taken as at least 86 μV/K and at most 500. Any that it changes by over 5%, or doesn't give, is null, as is an axis's coefficient wherever its conductivity is. So is any mass or power factor that rests on one, or itself changes by over 10%, or whose best doping isn't settled.", "The highest power factor is sought among the dopings of 10¹⁷ to 10²¹ per cm³ that give the coefficient the carriers' own sign, and leave the Fermi level within 0.5 eV of the gap. At 300 K its coefficient is under 100 μV/K in size, so the carriers' own conduction of heat would leave a poor thermoelectric."]}, "run_times": {"this_property": ["r²SCAN+SOC single point with band energies, 3 runs (24 atoms, 24 k-points): from 35 s (bands at 26 k-points) to 2.9 min (bands at 114 k-points) on 16 vCPUs (AMD EPYC), summing to 5.8 min.", "r²SCAN+SOC single point with band energies, 7 runs (24 atoms, 24 k-points, bands at 165 k-points): 3.2 to 15 min each on 16 vCPUs (Intel Xeon), summing to 65 min.", "BoltzTraP2, band interpolation and Boltzmann transport, 3 runs (24 atoms, 40 bands): from 30 s (667 irreducible k-points) to 46 s (1,327 irreducible k-points) on 4 vCPUs (AMD EPYC), summing to 1.9 min.", "Together these used 19 vCPU-hours."]}}